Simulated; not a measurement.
{"formula": "LiAlP4O12", "space_group": "Pbcn", "property": "electric field gradients and quadrupole couplings", "method": {"name": "r²SCAN", "program": "dft", "known_error": "In our tests on 74 crystals, 83 quadrupole couplings of various elements lay typically 10% from the measured ones, and within 25% four times in five, though small ones can be far off."}, "notes": ["The gradients are for atoms at rest. Vzz is the tensor's principal value of largest size. A coupling is the size of eQVzz/h, for the isotope's tabulated quadrupole moment Q (Stone, IAEA, INDC(NDS)-0833, 2021). A site's number counts its element's sites in the structure's order.", "The remaining notes are on the crystal's structure and ground state.", "The gap in r²SCAN is typically 20 to 30% too narrow, by our tests."], "caution": "Some of these results are doubtful; see the notes after them.", "structure": {"cell": {"a": 12.454, "b": 8.256, "c": 8.942}, "sites": [["Li", "4c", 0, 0.0071, 0.25], ["Al", "4c", 0, 0.3673, 0.25], ["P", "8d", 0.1387, 0.1814, 0.0058], ["P", "8d", 0.1482, 0.4645, 0.5111], ["O", "8d", 0.0625, 0.1986, 0.1358], ["O", "8d", 0.067, 0.4729, 0.6336], ["O", "8d", 0.1041, 0.0906, 0.8735], ["O", "8d", 0.1203, 0.3659, 0.3772], ["O", "8d", 0.1802, 0.3577, 0.9592], ["O", "8d", 0.2442, 0.1042, 0.0802]], "relaxed_in": "r²SCAN", "starting_structure": "a calculated one from the Materials Project"}, "values": {"sites": {"Li": {"Vzz_1e21_V_per_m2": -0.182, "asymmetry": 0.86, "isotope": "7Li", "quadrupole_coupling_size_MHz": 0.176, "highest_NQR_line_MHz": 0.098}, "Al": {"Vzz_1e21_V_per_m2": 0.58, "asymmetry": 0.47, "Vzz_axis": "along b", "isotope": "27Al", "quadrupole_coupling_size_MHz": 2.07, "highest_NQR_line_MHz": 0.598}, "P1": {"Vzz_1e21_V_per_m2": -7.67, "asymmetry": 0.48}, "P2": {"Vzz_1e21_V_per_m2": -5.98, "asymmetry": 0.65}, "O1": {"Vzz_1e21_V_per_m2": 9.97, "asymmetry": 0.42, "isotope": "17O", "quadrupole_coupling_size_MHz": 6.17, "highest_NQR_line_MHz": 1.79}, "O2": {"Vzz_1e21_V_per_m2": 9.83, "asymmetry": 0.21, "isotope": "17O", "quadrupole_coupling_size_MHz": 6.08, "highest_NQR_line_MHz": 1.81}, "O3": {"Vzz_1e21_V_per_m2": 7.96, "asymmetry": 0.01, "isotope": "17O", "quadrupole_coupling_size_MHz": 4.93, "highest_NQR_line_MHz": 1.48}, "O4": {"Vzz_1e21_V_per_m2": 9.56, "asymmetry": 0.21, "isotope": "17O", "quadrupole_coupling_size_MHz": 5.92, "highest_NQR_line_MHz": 1.76}, "O5": {"Vzz_1e21_V_per_m2": 13.8, "asymmetry": 0.34, "isotope": "17O", "quadrupole_coupling_size_MHz": 8.55, "highest_NQR_line_MHz": 2.51}, "O6": {"Vzz_1e21_V_per_m2": 13.7, "asymmetry": 0.36, "isotope": "17O", "quadrupole_coupling_size_MHz": 8.46, "highest_NQR_line_MHz": 2.48}}}, "ground_state": {"method": "r²SCAN", "program": "dft", "energy_above_hull_meV_per_atom": 1, "magnetic_order": "none"}, "notes_on_the_results": {"notes": ["By Löwdin's projections, Al's p orbital along the axis of Vzz holds 0.41 electrons, and the two across it 0.41 each on average. These counts move charge from anions to cations, so they compare only between sites with like neighbours, and to about 0.03 electron. In our tests an imbalance of under 0.2 electron followed the gradient poorly.", "Where the asymmetry is near 1, Vzz's sign and axis say little."]}, "run_times": {"this_property": ["r²SCAN single point with electric field gradients (72 atoms, 54 k-points): 28 s on 16 vCPUs (AMD EPYC).", "r²SCAN single point (72 atoms, 54 k-points): 45 s on 16 vCPUs (AMD EPYC).", "Together these used 19 vCPU-minutes."]}}